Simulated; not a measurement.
{"formula": "Sc2Re3Si4", "space_group": "P4_12_12", "property": "Bader charges", "method": {"name": "r²SCAN, with Bader's analysis of the density", "program": "our DFT code", "known_error": "In our tests on over 100 crystals, our DFT code's and VASP's mean charges of an element differed by 0.01 e in the median, and by about 0.3 e at most, in perchlorates, where our DFT code's match a calculation with all the electrons."}, "notes": ["Sites are numbered by element in the order of the structure's list, and are given only where an element's atoms differ by 0.05 e or more.", "A Bader charge is not an oxidation state: in a salt it's usually smaller, and in an alloy it also counts how the atoms share the space.", "Our own script averages the atoms' charges, and gives any maximum of the density on a bond between two like atoms of a non-metal or metalloid to those atoms.", "Electrons between the atoms, as in an electride, count as an atom's unless the density has a maximum there.", "The values leave out spin–orbit coupling."], "values": {"mean_charges_e": {"Sc": 1.55, "Re": -0.77, "Si": -0.2}, "charges_of_unlike_sites_e": {"Re1": -0.55, "Re2": -0.88}, "mean_basin_volumes_Å3": {"Sc": 10.3, "Re": 19.1, "Si": 14.3}}, "structure": {"cell": {"a": 6.594, "c": 12.404}, "sites": [["Sc", "8b", 0.0076, 0.3427, 0.2187], ["Re", "4a", 0.1682, 0.1682, 0], ["Re", "8b", 0.0188, 0.1855, 0.617], ["Si", "8b", 0.0263, 0.2774, 0.8117], ["Si", "8b", 0.1208, 0.8045, 0.9309]], "relaxed_in": "r²SCAN", "starting_structure": "a calculated one from the Materials Project"}, "ground_state": {"method": "r²SCAN", "program": "our DFT code", "energy_above_hull_meV_per_atom": 0, "magnetic_order": "none"}, "run_times": {"this_property": ["Our DFT code, r²SCAN single point with Bader charges (36 atoms, 192 k-points): 1.8 min on 16 vCPUs (Intel Xeon)."]}}